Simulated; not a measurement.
{"formula": "C9H10Br3NO", "space_group": "P-1", "property": "relaxed structure and formation energy", "method": {"name": "r²SCAN+rVV10", "program": "dft", "known_error": "On molecular and organic crystals with hydrogen in our tests, none with a Hubbard U, it put 14 formation energies 0.1 eV per atom below their measured enthalpies, and made volumes 5% too small, on average. Its competing phases and elements may have used any of our builds. Put on one zero, their energies agreed within 0.13 meV per atom in nine of ten, but about one magnetic run in fifty ended in another state."}, "notes": ["The hull is built from a list of measured and predicted phases of these elements, in the same method. Most of those were relaxed by a learned potential and then loosely by DFT, which in a few left the potential's cell as it was.", "The formation energy leaves out zero-point energy, which matters with so much hydrogen.", "The cohesive energy is relative to free atoms, and not to free molecules.", "An organic compound can lie far above the hull and still keep, since its bonds change only over high barriers.", "The groups are judged by their atoms' distances, and leave out bonds to metals.", "A label such as C1 counts that element's sites, in the structure's order.", "The formation energy is relative to graphite, H₂ molecules, O₂ molecules, N₂ molecules and solid Br₂.", "Our list of phases has no other structure of this formula, so none was compared.", "In a crystal of molecules, the gap in r²SCAN+rVV10 was typically 35 to 45% narrower than by G₀W₀ in our tests."], "structure": {"cell": {"a": 7.015, "b": 7.867, "c": 10.521, "alpha": 77.56, "beta": 79.49, "gamma": 66.96}, "sites": [["C", "2i", 0.0177, 0.4159, 0.2037], ["C", "2i", 0.0553, 0.1288, 0.7544], ["C", "2i", 0.1416, 0.5422, 0.677], ["C", "2i", 0.1491, 0.8303, 0.1552], ["C", "2i", 0.1599, 0.2488, 0.7899], ["C", "2i", 0.2079, 0.6299, 0.1342], ["C", "2i", 0.2432, 0.3601, 0.6772], ["C", "2i", 0.2547, 0.3197, 0.2306], ["C", "2i", 0.318, 0.478, 0.2419], ["H", "2i", -0.0008, 0.6524, 0.9618], ["H", "2i", 0.0251, 0.1711, 0.652], ["H", "2i", 0.1265, 0.924, 0.0614], ["H", "2i", 0.1526, -0.0195, 0.768], ["H", "2i", 0.2707, 0.8482, 0.1967], ["H", "2i", 0.254, 0.5199, 0.3384], ["H", "2i", 0.2827, 0.1618, 0.8527], ["H", "2i", 0.2985, 0.605, 0.0395], ["H", "2i", 0.3739, 0.2977, 0.608], ["H", "2i", 0.4864, 0.4404, 0.2311], ["O", "2i", 0.0443, 0.6796, 0.8666], ["N", "2i", 0.0057, 0.607, 0.1364], ["Br", "2i", 0.2194, 0.7288, 0.5612], ["Br", "2i", 0.3177, 0.1218, 0.3824], ["Br", "2i", 0.4177, 0.2051, 0.0762]], "relaxed_in": "r²SCAN+rVV10", "before_relaxation": {"source": "a measured one from the Crystallography Open Database", "space_group": "P-1", "cell": {"a": 7.095, "b": 7.944, "c": 10.663, "alpha": 77.4, "beta": 79.16, "gamma": 66.94}, "sites": [["C", "2i", 0.0187, 0.4145, 0.204], ["C", "2i", 0.0518, 0.1362, 0.7547], ["C", "2i", 0.1388, 0.5444, 0.6779], ["C", "2i", 0.1505, 0.8246, 0.1554], ["C", "2i", 0.1564, 0.253, 0.7904], ["C", "2i", 0.2095, 0.6241, 0.1352], ["C", "2i", 0.2392, 0.3646, 0.6789], ["C", "2i", 0.2529, 0.3181, 0.2325], ["C", "2i", 0.3161, 0.4744, 0.2423], ["H", "2i", 0.0027, 0.6574, 0.9443], ["H", "2i", 0.0251, 0.1738, 0.6629], ["H", "2i", 0.1307, 0.9104, 0.0722], ["H", "2i", 0.1389, 0.0028, 0.7692], ["H", "2i", 0.258, 0.837, 0.1959], ["H", "2i", 0.2661, 0.5147, 0.328], ["H", "2i", 0.2676, 0.1726, 0.8462], ["H", "2i", 0.2948, 0.604, 0.0499], ["H", "2i", 0.3503, 0.3128, 0.6164], ["H", "2i", 0.4677, 0.439, 0.2265], ["O", "2i", 0.0411, 0.6813, 0.8652], ["N", "2i", 0.0098, 0.6035, 0.1359], ["Br", "2i", 0.2184, 0.7277, 0.5635], ["Br", "2i", 0.3118, 0.1232, 0.3813], ["Br", "2i", 0.4157, 0.2031, 0.0812]]}}, "values": {"formation_energy_eV_per_atom": -0.096, "energy_above_hull_meV_per_atom": 275, "cohesive_energy_eV_per_atom": 4.46, "band_gap_eV": 3.53, "gap_is_direct": false, "least_direct_gap_eV": 3.59, "density_g_per_cm3": 2.48, "volume_Å3_per_atom": 10.81, "magnetic_order": "none", "covalent_groups_of_non_metals_per_formula_unit": {"C9H10Br3NO": 1}, "dimensions_of_bonding": 0, "is_polar": false, "nearest_neighbours_Å": {"H–O": 1.0, "C–H": 1.08, "C–C": 1.33, "C–O": 1.38, "C–N": 1.49, "C–Br": 1.88}, "neighbours": {"C1": "1 O at 1.38 Å, 1 N at 1.49 Å and 2 C at 1.52 and 1.59 Å", "C2, C4 and C9": "2 H at 1.09 to 1.10 Å (107 to 109° apart) and 2 C at 1.51 to 1.54 Å (C–C–C 102 to 104°)", "C3": "2 C at 1.33 and 1.52 Å (112° apart) and 1 Br at 1.88 Å", "C5 and C6": "1 H at 1.09 Å, 2 C at 1.49 to 1.54 Å and 1 N at 1.49 to 1.50 Å", "C7": "1 H at 1.08 Å and 2 C at 1.33 and 1.49 Å (C–C–C 111°)", "C8": "2 C at 1.51 and 1.59 Å (105° apart) and 2 Br at 1.95 and 1.98 Å", "H1": "1 O at 1.00 Å, facing 1 N at 1.80 Å (O–H···N 160°)", "H2, H3, H4, H5, H6, H7, H8, H9 and H10": "1 C at 1.08 to 1.10 Å", "O": "1 H at 1.00 Å and 1 C at 1.38 Å", "N": "3 C (2 at 1.49 and 1 at 1.50 Å)", "Br1, Br2 and Br3": "1 C at 1.88 to 1.98 Å"}, "lowest_mixture_of_other_formulas": [{"formula": "C", "share_of_atoms": 0.354}, {"formula": "NH4Br", "space_group": "P-43m", "share_of_atoms": 0.25, "formation_energy_eV_per_atom": -0.6, "structure_is_from": "the Materials Project"}, {"formula": "(H3O)Br", "space_group": "R3m", "share_of_atoms": 0.208, "formation_energy_eV_per_atom": -0.827, "structure_is_from": "the Materials Project"}, {"formula": "CH4", "space_group": "I-43m", "share_of_atoms": 0.104, "formation_energy_eV_per_atom": -0.258, "structure_is_from": "the Materials Project"}, {"formula": "HBr", "space_group": "Cmc2_1", "share_of_atoms": 0.083, "formation_energy_eV_per_atom": -0.264, "structure_is_from": "the Materials Project"}], "energy_above_that_mixture_meV_per_atom": 275}, "measured": ["Measured at 150 K: a = 7.095 Å, b = 7.944 Å, c = 10.663 Å, α = 77.40°, β = 79.16° and γ = 66.94° (Lera et al., Journal of the Chemical Society, Perkin Transactions 1, 2001; COD 7213515). The relaxed volume is 3.3% smaller. In the measured cell, the relaxed fractional coordinates put every atom but H within 0.06 Å of its measured place, and every H within 0.19 Å. A measured place of H is often rough, above all where it was found with X-rays, which hardly see H and put it too near the atom that it is bonded to.", "Measured: volume 11.17 Å³/atom (150 K, diffraction)."], "notes_on_the_results": {"notes": ["DFT reaches this structure both by itself and after a learned potential has taken the relaxation's first steps. No distortion of lower symmetry was looked for, except any that an order of spins or orbitals brings, so the crystal may be unstable against one.", "The strongest bonds, judged by their lengths, form separate C₉H₁₀ONBr₃ groups, and the shortest contact between those is H–N at 1.80 Å. Between atoms other than H it is O–N at 2.76 Å.", "No moments survive from a start with parallel spins.", "The band gap is indirect, from the zone-boundary point k = (0.5, 0.5, 0.5) to the zone-boundary point k = (0.5, 0.5, 0). The least direct gap lies at the zone-boundary point k = (0.5, 0.5, 0). Here k is in the reciprocal axes of the conventional cell."]}, "run_times": {"relaxation_and_ground_state": ["The learned potential PET-MAD, first guess at the structure, which DFT may not use (48 atoms): 34 s on 4 vCPUs (AMD EPYC).", "r²SCAN+rVV10 single point, 2 runs (48 atoms, 18 k-points, spin-polarised): 11 to 12 s each on 16 vCPUs (AMD EPYC).", "r²SCAN+rVV10 relaxation, 4 runs (48 atoms): from 12 s (12 k-points, 7 steps) to 22 s (18 k-points, 14 steps) on 16 vCPUs (AMD EPYC), summing to 68 s.", "r²SCAN+rVV10 single point with band energies, 2 runs (48 atoms, 18 k-points): 7 s (bands at 14 k-points) and 20 s (bands at 94 k-points) on 16 vCPUs (AMD EPYC).", "Together these used 34 vCPU-minutes."]}}